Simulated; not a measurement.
{"formula": "C22H40N14S4", "space_group": "P-1", "property": "Bader charges", "method": {"name": "r²SCAN+rVV10, with Bader's analysis of the density", "program": "our DFT code", "known_error": "In our tests on over 100 crystals, our DFT code's and VASP's mean charges of an element differed by 0.01 e in the median, and by about 0.3 e at most, in perchlorates, where our DFT code's match a calculation with all the electrons."}, "notes": ["Sites are numbered by element in the order of the structure's list, and are given only where an element's atoms differ by 0.05 e or more.", "A Bader charge is not an oxidation state: in a salt it's usually smaller, and in an alloy it also counts how the atoms share the space.", "Our own script averages the atoms' charges, and gives any maximum of the density on a bond between two like atoms of a non-metal or metalloid to those atoms.", "The remaining notes are on the crystal's structure and ground state.", "In a crystal of molecules, the gap in r²SCAN+rVV10 was typically 35 to 45% narrower than by G₀W₀ in our tests."], "values": {"mean_charges_e": {"C": 0.47, "H": 0.22, "N": -1.31, "S": -0.22}, "charges_of_unlike_sites_e": {"C1": 0.54, "C2": -0.03, "C3": 0.97, "C4": 0.56, "C5": 0.55, "C6": 0.57, "C7": -0.05, "C8": -0.04, "C9": 0.96, "C10": 0.56, "C11": 0.56, "H1": 0.5, "H2": 0.04, "H3": 0.07, "H4": 0.05, "H5": 0.47, "H6": 0.03, "H7": 0.44, "H8": 0.46, "H9": 0.06, "H10": 0.04, "H11": 0.45, "H12": 0.08, "H13": 0.08, "H14": 0.45, "H15": 0.05, "H16": 0.1, "H17": 0.48, "H18": 0.03, "H19": 0.04, "H20": 0.51, "N1": -1.31, "N2": -1.3, "N3": -1.32, "N4": -1.28, "N5": -1.31, "N6": -1.34, "N7": -1.31}, "mean_basin_volumes_Å3": {"C": 8.8, "H": 5.1, "N": 16.3, "S": 31.2}}, "structure": {"cell": {"a": 7.701, "b": 9.039, "c": 11.018, "alpha": 89.23, "beta": 82.3, "gamma": 86.54}, "sites": [["C", "2i", 0.014, 0.2048, 0.1172], ["C", "2i", 0.0441, 0.8909, 0.6649], ["C", "2i", 0.0448, 0.5608, 0.2846], ["C", "2i", 0.0459, 0.0995, 0.2066], ["C", "2i", 0.214, 0.0839, 0.9749], ["C", "2i", 0.2422, 0.9769, 0.064], ["C", "2i", 0.3133, 0.0738, 0.8493], ["C", "2i", 0.3478, 0.7613, 0.395], ["C", "2i", 0.4232, 0.5698, 0.8007], ["C", "2i", 0.4276, 0.8862, 0.45], ["C", "2i", 0.4218, 0.0295, 0.4015], ["H", "2i", 0.0225, 0.6712, 0.1221], ["H", "2i", 0.0443, 0.1465, 0.3969], ["H", "2i", 0.0822, 0.7029, 0.8615], ["H", "2i", 0.0842, 1.0003, 0.6329], ["H", "2i", 0.1107, 0.4277, 0.4251], ["H", "2i", 0.1583, 0.8129, 0.6582], ["H", "2i", 0.1909, 0.5307, 0.1179], ["H", "2i", 0.2332, 0.3913, 0.281], ["H", "2i", 0.2325, 0.1164, 0.7811], ["H", "2i", 0.2463, 0.7148, 0.4611], ["H", "2i", 0.2799, 0.387, 0.8107], ["H", "2i", 0.2866, 0.7982, 0.3153], ["H", "2i", 0.3325, 0.8814, 0.0399], ["H", "2i", 0.3198, 0.5303, 0.6447], ["H", "2i", 0.3611, 0.9597, 0.8284], ["H", "2i", 0.3596, 0.0536, 0.3201], ["H", "2i", 0.3811, 0.4213, 0.9409], ["H", "2i", 0.4284, 0.1405, 0.8424], ["H", "2i", 0.4474, 0.672, 0.3691], ["H", "2i", 0.45, 0.6869, 0.6387], ["N", "2i", 0.0898, 0.5909, 0.1659], ["N", "2i", 0.0964, 0.1977, 0.0027], ["N", "2i", 0.1336, 0.4498, 0.3337], ["N", "2i", 0.1603, 0.9838, 0.1777], ["N", "2i", 0.3475, 0.4545, 0.858], ["N", "2i", 0.3969, 0.5973, 0.6854], ["N", "2i", 0.493, 0.1411, 0.4504], ["S", "2i", 0.123, 0.3392, 0.6294], ["S", "2i", 0.4512, 0.3189, 0.1267]], "relaxed_in": "r²SCAN+rVV10", "starting_structure": "a measured one from the Crystallography Open Database"}, "ground_state": {"method": "r²SCAN+rVV10", "program": "our DFT code", "energy_above_hull_meV_per_atom": 122, "magnetic_order": "none"}, "run_times": {"this_property": ["Our DFT code, r²SCAN+rVV10 single point with Bader charges (80 atoms, 60 k-points): 50 s on 16 vCPUs (Intel Xeon)."]}}